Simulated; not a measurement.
{"subject": "A step of wet etching: the Si–O bond of Si(OH)–O at a corner of the cage Si₄O₆, whose other corners bear H, attacked in water by H₃PO₄, with 3 further water molecules", "context": "The cluster is a free molecule that stands for one site of SiO₂, with no lattice to hold it. The etchant is met in hot phosphoric acid. Clusters and etchants are crossed systematically, so this needn't be a workable etch, and one step's rate isn't a film's etch rate.", "cluster_smiles": "O[Si:1]12O[SiH]3O[SiH](O[SiH](O3)[O:2]1)O2", "etchant_smiles": "[OH:3]P(O)(O)=O", "numbered_atoms": "1 is the centre, 2 leaves it, and 3 or an atom like it attacks. Protons on N, O, S and halogens are free to move, so the names are of the starting forms.", "total_charge": 0, "method": {"search": "A learned potential (OrbMol-v2), with a correction for the solvent that we fitted to DFT, searched at random for the complexes, intermediates and saddles, with protons passing directly or by way of the other molecules. It kept only paths on which the named etchant breaks the named bond, though a water may bind the centre too, and which leave the cluster's other bonds whole. So an attack by another of the molecules, on another bond or on a capping group may be faster. Most of that search ran on a quicker network that we taught to copy the potential, which then refined the lowest. All structures are closed shells, so no path by way of radicals, or of the solid's own electrons and holes, was searched.", "structures_and_vibrations": "B3LYP-D4 in PySCF, in a C-PCM continuum of water with SMD's radii (but at least 2 Å for metals), then converged the lowest candidates, followed each saddle downhill to both its ends by relaxations in short steps, and gave the vibrations, by differences of its forces. Its basis is def2-SVP on H to F, and def2-TZVP on heavier atoms without the main groups' f functions, with diffuse functions on N, chalcogens and halogens. Every structure, vibration and energy here is from DFT or beyond. ", "energies": "Final energies are single points by PySCF, in the def2-TZVPD basis with density fitting, in SMD's continuum of water at 25 °C, with SMD18's radii for Br and I and at least 2 Å for each metal. Elements past Kr have def2's scalar-relativistic core potentials, and there is no other relativity, no spin–orbit coupling and no counterpoise correction. The second continuum is C-PCM, with 1.2 times the van der Waals radii (1.32 Å for H, and at least 2.4 Å for metals) and no surface tensions. The values in a vacuum are on the same structures. There most ions with two or more negative charges don't bind their last electrons, which only the basis holds in. CCSD(T) is a composite estimate of its basis limit in a vacuum, with ωB97M-V's solvation energy added: Hartree–Fock in quadruple zeta, MP2's correlation extrapolated from triple and quadruple zeta (both by PySCF), and Psi4's DLPNO-CCSD(T) less its local MP2 in triple zeta, with its normal cut-offs, but for a tight one on pairs and looser ones on triples. The bases are jun-cc-pV(n+d)Z for H, B to F and Al to Cl, cc-pwCVnZ for the d block, and aug-cc-pwCVnZ less its highest diffuse shell for the heavier p block, with core potentials from Cu on. The d block's outer cores and the heavier p block's d shells are correlated, and other cores are frozen. On 14 small reactions of ours, the local approximation was 0.014 eV (0.6% of their mean size) from canonical CCSD(T) on average, and at most 0.04 eV (3%), and bound every complex a little too weakly.", "charges_and_bond_orders": "Charges, Wiberg's bond orders (both in intrinsic atomic orbitals) and frontier levels are ωB97M-V's in SMD. Atoms are numbered by their lines in that point's own structure, and angles are in degrees.", "free_energies": "A free energy adds to each method's energy the zero-point and thermal terms of a rigid rotor and harmonic oscillator, with Grimme's free-rotor entropy for soft modes, at 1 mol/L. Each state is the lowest arrangement that was found for it, with no symmetry number or entropy of conformers, so values are for one bond. Changes of conformer and of hydrogen bonds, the moves of protons away from an intermediate's centre or within the reactants' and products' complexes, and a metal's uptake of water are all taken to be fast.", "barriers_and_rates": "The barrier is the largest rise in free energy along the path, from the separate reactants, their complex, or any intermediate that is reached before that rise's top. B3LYP-D4, with estimated thermal terms, judges which minima off the path are so reached. But where such a minimum seemed deep enough to raise the barrier, and its way in lay within about 30 kJ/mol of that top, ωB97M-V at 25 °C settles it for all methods. Every method's barrier is along the path that is lowest by ωB97M-V, which needn't be its own lowest. Rates are Eyring's, with no tunnelling or recrossing. The continuum is that of pure water at 25 °C at every temperature, which is a rough stand-in for a hot or concentrated bath, and its own entropy is counted in the energy. Bringing molecules together costs a gas's entropy here, so a barrier from the separate reactants probably grows too fast with temperature, by roughly 15 kJ/mol in 100 K, and these rates give no reliable activation energy."}, "known_errors": "These calculations missed their check against measurements, in every method. On 31 measured rates of molecules in water, ωB97M-V's barriers are 13 kJ/mol (17%) off on average, which is over a hundredfold in rate. It orders 49 of 53 clearly different pairs of molecules' rates rightly, but its differences are about as far off as the measured ones are large. Against 19 etch rates of Si, Ge and their compounds, each taken as one site's barrier, it's 27 kJ/mol (30%) off, and orders only 16 of 21 clear pairs rightly, so it doesn't predict selectivities. Its 22 activation energies are 30 kJ/mol (51%) too low on average. No molecule tested an oxidation, fluoride's attack on Si, or any bond of Si or Ge but Si–O, and nothing tested HfO₂, ZrO₂, a low-k film or any III–V compound but AlN. For Si–O bonds, ωB97M-V's barriers are 13 kJ/mol (19%) too high on average for four methylsiloxanes with H₃O⁺ and OH⁻, but 30 (30%) too low against six etch rates of silica. In our own tests, three new searches in place of the one, with an earlier and less thorough way of following them up, moved 102 barriers by 4 kJ/mol (6%) on average, 13 of them by over 10, and by at most 26. Converging and vibrating the structures again in a triple-zeta basis on every atom moved 21 smaller cases' barriers by 1.2 kJ/mol (1.4%) on average, and by at most 4. The forces leave out the grid's response. Adding it, on a finer grid, moved 34 structures' free energies by 0.3 kJ/mol on average (0.4% of a typical barrier), and by at most 3.", "separate_reactants": {"about": "The zero of every level is the cluster alone at 1 mol/L, and the etchant together with its waters at 1 mol/L, each in the continuum.", "cluster": {"centre": "Si2", "centre's_charge": 1.95, "centre's_neighbours": [{"atoms": "Si2–O10", "group": "O(Si), which leaves", "length_ang": 1.654, "bond_order": 0.69, "charge": -1.02, "hydrogen_bonds_accepted": 0}, {"atoms": "Si2–O1", "group": "OH", "length_ang": 1.6, "bond_order": 0.84, "charge": -0.88, "hydrogen_bonds_accepted": 0, "angle_from_the_leaving_atom": 115}, {"atoms": "Si2–O3", "group": "O(Si)", "length_ang": 1.649, "bond_order": 0.7, "charge": -1.01, "hydrogen_bonds_accepted": 0, "angle_from_the_leaving_atom": 105}, {"atoms": "Si2–O11", "group": "O(Si)", "length_ang": 1.654, "bond_order": 0.69, "charge": -1.02, "hydrogen_bonds_accepted": 0, "angle_from_the_leaving_atom": 105}], "highest_filled_eV": -12.014, "lowest_empty_eV": 0.717}, "etchant_with_its_waters": {"molecules": "H₃PO₄ + 3 H₂O", "highest_filled_eV": -11.023, "imaginary_modes_counted_as_real_per_cm": ["14i"]}}, "mechanism": "associative: the centre takes a new group, and the bond breaks afterwards", "lowest_path_found": [{"point": "the reactants' complex", "molecules": "Si₄H₄O₇ + H₃PO₄ + 3 H₂O", "free_energy_at_25_C_kJ_per_mol": {"ωB97M-V": 17.0, "PBE0-D3(BJ)": 8.9, "r²SCAN-D4": 9.0, "LC-ωPBE-D3(BJ)": 14.9, "ωB97M-V in C-PCM": 14.3}, "energy_without_thermal_terms_by_ωB97M-V_kJ_per_mol": -46.7, "centre": "Si2", "centre's_charge": 1.93, "centre's_neighbours": [{"atoms": "Si2–O10", "group": "O(Si), which leaves", "length_ang": 1.667, "bond_order": 0.66, "charge": -1.01, "hydrogen_bonds_accepted": 1}, {"atoms": "Si2–O1", "group": "OH", "length_ang": 1.584, "bond_order": 0.89, "charge": -0.91, "hydrogen_bonds_accepted": 0, "angle_from_the_leaving_atom": 115}, {"atoms": "Si2–O3", "group": "O(Si)", "length_ang": 1.664, "bond_order": 0.67, "charge": -1.01, "hydrogen_bonds_accepted": 1, "angle_from_the_leaving_atom": 104}, {"atoms": "Si2–O11", "group": "O(Si)", "length_ang": 1.65, "bond_order": 0.7, "charge": -1.01, "hydrogen_bonds_accepted": 0, "angle_from_the_leaving_atom": 105}]}, {"point": "saddle 1", "what": "Between the two ends of its descents, Si2–O16 forms.", "unstable_mode_per_cm": "100i", "that_mode_mostly_changes": ["Si2–O16"], "free_energy_at_25_C_kJ_per_mol": {"ωB97M-V": 36.3, "PBE0-D3(BJ)": 37.4, "r²SCAN-D4": 34.1, "LC-ωPBE-D3(BJ)": 36.1, "ωB97M-V in C-PCM": 32.4}, "energy_without_thermal_terms_by_ωB97M-V_kJ_per_mol": -32.1, "centre": "Si2", "centre's_charge": 1.89, "centre's_neighbours": [{"atoms": "Si2–O10", "group": "O(Si), which leaves", "length_ang": 1.668, "bond_order": 0.66, "charge": -1.01, "hydrogen_bonds_accepted": 0}, {"atoms": "Si2–O1", "group": "OH", "length_ang": 1.618, "bond_order": 0.82, "charge": -0.88, "hydrogen_bonds_accepted": 0, "angle_from_the_leaving_atom": 122}, {"atoms": "Si2–O3", "group": "O(Si)", "length_ang": 1.671, "bond_order": 0.66, "charge": -1.0, "hydrogen_bonds_accepted": 1, "angle_from_the_leaving_atom": 108}, {"atoms": "Si2–O11", "group": "O(Si)", "length_ang": 1.69, "bond_order": 0.64, "charge": -1.02, "hydrogen_bonds_accepted": 0, "angle_from_the_leaving_atom": 100}, {"atoms": "Si2–O16", "group": "O(P)", "length_ang": 2.339, "bond_order": 0.19, "charge": -1.01, "hydrogen_bonds_accepted": 0, "angle_from_the_leaving_atom": 82}]}, {"point": "intermediate 1", "what": "an adduct", "molecules": "Si₄H₇PO₁₁ + 3 H₂O", "free_energy_at_25_C_kJ_per_mol": {"ωB97M-V": 29.7, "PBE0-D3(BJ)": 27.0, "r²SCAN-D4": 23.7, "LC-ωPBE-D3(BJ)": 25.2, "ωB97M-V in C-PCM": 28.5}, "energy_without_thermal_terms_by_ωB97M-V_kJ_per_mol": -37.5, "centre": "Si2", "centre's_charge": 1.86, "centre's_neighbours": [{"atoms": "Si2–O10", "group": "O(Si), which leaves", "length_ang": 1.701, "bond_order": 0.62, "charge": -1.02, "hydrogen_bonds_accepted": 0}, {"atoms": "Si2–O1", "group": "OH", "length_ang": 1.65, "bond_order": 0.77, "charge": -0.89, "hydrogen_bonds_accepted": 0, "angle_from_the_leaving_atom": 127}, {"atoms": "Si2–O3", "group": "O(Si)", "length_ang": 1.701, "bond_order": 0.61, "charge": -1.0, "hydrogen_bonds_accepted": 1, "angle_from_the_leaving_atom": 108}, {"atoms": "Si2–O11", "group": "O(Si)", "length_ang": 1.751, "bond_order": 0.57, "charge": -1.03, "hydrogen_bonds_accepted": 0, "angle_from_the_leaving_atom": 94}, {"atoms": "Si2–O16", "group": "O(P)", "length_ang": 1.879, "bond_order": 0.43, "charge": -0.96, "hydrogen_bonds_accepted": 0, "angle_from_the_leaving_atom": 88}]}, {"point": "saddle 2", "what": "Between the two ends of its descents, Si2–O10 breaks and H26 moves from O15 to O10.", "unstable_mode_per_cm": "213i", "that_mode_mostly_changes": ["Si2–O10", "O10–H26"], "free_energy_at_25_C_kJ_per_mol": {"ωB97M-V": 58.3, "PBE0-D3(BJ)": 48.5, "r²SCAN-D4": 43.2, "LC-ωPBE-D3(BJ)": 53.7, "ωB97M-V in C-PCM": 60.0}, "energy_without_thermal_terms_by_ωB97M-V_kJ_per_mol": -8.1, "centre": "Si2", "centre's_charge": 1.9, "centre's_neighbours": [{"atoms": "Si2–O10", "group": "O(Si), which leaves", "length_ang": 2.166, "bond_order": 0.29, "charge": -1.0, "hydrogen_bonds_accepted": 1}, {"atoms": "Si2–O1", "group": "OH", "length_ang": 1.703, "bond_order": 0.62, "charge": -0.85, "hydrogen_bonds_accepted": 1, "angle_from_the_leaving_atom": 172}, {"atoms": "Si2–O3", "group": "O(Si)", "length_ang": 1.66, "bond_order": 0.69, "charge": -1.01, "hydrogen_bonds_accepted": 0, "angle_from_the_leaving_atom": 86}, {"atoms": "Si2–O11", "group": "O(Si)", "length_ang": 1.66, "bond_order": 0.69, "charge": -1.01, "hydrogen_bonds_accepted": 0, "angle_from_the_leaving_atom": 85}, {"atoms": "Si2–O14", "group": "O(P)", "length_ang": 1.654, "bond_order": 0.68, "charge": -0.96, "hydrogen_bonds_accepted": 0, "angle_from_the_leaving_atom": 82}], "other_changing_bonds": [{"atoms": "O10–H26", "length_ang": 1.38, "bond_order": 0.26}, {"atoms": "O15–H26", "length_ang": 1.079, "bond_order": 0.56}]}, {"point": "the products' complex", "molecules": "Si₄H₇PO₁₁ + 3 H₂O", "free_energy_at_25_C_kJ_per_mol": {"ωB97M-V": -45.8, "PBE0-D3(BJ)": -57.1, "r²SCAN-D4": -58.8, "LC-ωPBE-D3(BJ)": -49.8, "ωB97M-V in C-PCM": -48.7}, "energy_without_thermal_terms_by_ωB97M-V_kJ_per_mol": -110.0, "centre": "Si2", "centre's_charge": 1.95, "centre's_neighbours": [{"atoms": "Si2–O10", "group": "OH(Si), which leaves", "length_ang": 4.461, "bond_order": 0, "charge": -0.91, "hydrogen_bonds_accepted": 1}, {"atoms": "Si2–O1", "group": "OH", "length_ang": 1.602, "bond_order": 0.83, "charge": -0.93, "hydrogen_bonds_accepted": 0}, {"atoms": "Si2–O3", "group": "O(Si)", "length_ang": 1.637, "bond_order": 0.71, "charge": -1.01, "hydrogen_bonds_accepted": 0}, {"atoms": "Si2–O11", "group": "O(Si)", "length_ang": 1.641, "bond_order": 0.7, "charge": -1.01, "hydrogen_bonds_accepted": 0}, {"atoms": "Si2–O16", "group": "O(P)", "length_ang": 1.638, "bond_order": 0.68, "charge": -0.97, "hydrogen_bonds_accepted": 0}]}], "barrier": {"at_25_C_kJ_per_mol": {"ωB97M-V": 58.3, "PBE0-D3(BJ)": 48.5, "r²SCAN-D4": 43.2, "LC-ωPBE-D3(BJ)": 53.7, "ωB97M-V in C-PCM": 60.0}, "range_over_the_methods_kJ_per_mol": 16.8, "that_range_as_percent_of_ωB97M-V's_barrier": 29, "by_ωB97M-V_it_runs": "from the separate reactants to saddle 2", "its_parts_by_ωB97M-V_kJ_per_mol": {"energy_in_a_vacuum": -48.2, "the_continuum": 40.1, "zero_point_energy": 5.5, "thermal_enthalpy": -4.2, "minus_T_times_entropy": 65.0}, "the_same_rise_by_the_structures'_B3LYP-D4_kJ_per_mol": 31.4}, "rates": [{"celsius": 25, "barrier_by_ωB97M-V_kJ_per_mol": 58.3, "log10_of_the_rate_per_second_with_1_mol_per_L_of_etchant": {"ωB97M-V": 2.6, "PBE0-D3(BJ)": 4.3, "r²SCAN-D4": 5.2, "LC-ωPBE-D3(BJ)": 3.4, "ωB97M-V in C-PCM": 2.3}, "log10_of_the_dilute_rate_constant_from_the_separate_reactants_by_ωB97M-V_L_per_mol_s": 2.6}, {"celsius": 80, "barrier_by_ωB97M-V_kJ_per_mol": 70.5, "log10_of_the_rate_per_second_with_1_mol_per_L_of_etchant": {"ωB97M-V": 2.4, "PBE0-D3(BJ)": 3.9, "r²SCAN-D4": 4.7, "LC-ωPBE-D3(BJ)": 3.1, "ωB97M-V in C-PCM": 2.2}}, {"celsius": 160, "barrier_by_ωB97M-V_kJ_per_mol": 88.5, "log10_of_the_rate_per_second_with_1_mol_per_L_of_etchant": {"ωB97M-V": 2.3, "PBE0-D3(BJ)": 3.5, "r²SCAN-D4": 4.1, "LC-ωPBE-D3(BJ)": 2.8, "ωB97M-V in C-PCM": 2.1}}], "other_minima": [{"point": "intermediate 2", "what": "an adduct", "molecules": "Si₄H₉PO₁₂ + 2 H₂O", "free_energy_at_25_C_kJ_per_mol": {"ωB97M-V": 37.3, "PBE0-D3(BJ)": 38.1, "r²SCAN-D4": 32.9, "LC-ωPBE-D3(BJ)": 30.9, "ωB97M-V in C-PCM": 38.3}, "energy_without_thermal_terms_by_ωB97M-V_kJ_per_mol": -42.5, "centre": "Si2", "centre's_charge": 1.81, "centre's_neighbours": [{"atoms": "Si2–O10", "group": "O(Si), which leaves", "length_ang": 1.764, "bond_order": 0.56, "charge": -1.0, "hydrogen_bonds_accepted": 1}, {"atoms": "Si2–O1", "group": "OH₂", "length_ang": 1.935, "bond_order": 0.37, "charge": -0.65, "hydrogen_bonds_accepted": 0, "angle_from_the_leaving_atom": 177}, {"atoms": "Si2–O3", "group": "O(Si)", "length_ang": 1.728, "bond_order": 0.59, "charge": -1.02, "hydrogen_bonds_accepted": 0, "angle_from_the_leaving_atom": 97}, {"atoms": "Si2–O11", "group": "O(Si)", "length_ang": 1.762, "bond_order": 0.56, "charge": -1.0, "hydrogen_bonds_accepted": 1, "angle_from_the_leaving_atom": 94}, {"atoms": "Si2–O16", "group": "O(P)", "length_ang": 1.737, "bond_order": 0.55, "charge": -0.97, "hydrogen_bonds_accepted": 0, "angle_from_the_leaving_atom": 95}, {"atoms": "Si2–O19", "group": "OH₂", "length_ang": 1.857, "bond_order": 0.43, "charge": -0.68, "hydrogen_bonds_accepted": 0, "angle_from_the_leaving_atom": 92}]}], "ways_into_side_wells": [{"from": "intermediate 1", "to": "an adduct", "point": "saddle 3", "what": "Between the two ends of its descents, Si2–O19 forms.", "unstable_mode_per_cm": "61i", "that_mode_mostly_changes": ["Si2–O19"], "free_energy_at_25_C_kJ_per_mol": {"ωB97M-V": 60.5, "PBE0-D3(BJ)": 58.6, "r²SCAN-D4": 52.7, "LC-ωPBE-D3(BJ)": 54.9, "ωB97M-V in C-PCM": 67.7}, "energy_without_thermal_terms_by_ωB97M-V_kJ_per_mol": -4.7, "centre": "Si2", "centre's_charge": 1.84, "centre's_neighbours": [{"atoms": "Si2–O10", "group": "O(Si), which leaves", "length_ang": 1.755, "bond_order": 0.57, "charge": -1.0, "hydrogen_bonds_accepted": 1}, {"atoms": "Si2–O1", "group": "OH", "length_ang": 1.69, "bond_order": 0.68, "charge": -0.85, "hydrogen_bonds_accepted": 1, "angle_from_the_leaving_atom": 149}, {"atoms": "Si2–O3", "group": "O(Si)", "length_ang": 1.759, "bond_order": 0.57, "charge": -1.03, "hydrogen_bonds_accepted": 0, "angle_from_the_leaving_atom": 91}, {"atoms": "Si2–O11", "group": "O(Si)", "length_ang": 1.693, "bond_order": 0.63, "charge": -1.02, "hydrogen_bonds_accepted": 0, "angle_from_the_leaving_atom": 101}, {"atoms": "Si2–O16", "group": "O(P)", "length_ang": 1.777, "bond_order": 0.51, "charge": -0.96, "hydrogen_bonds_accepted": 0, "angle_from_the_leaving_atom": 88}, {"atoms": "Si2–O19", "group": "OH₂", "length_ang": 2.893, "bond_order": 0.07, "charge": -0.78, "hydrogen_bonds_accepted": 0, "angle_from_the_leaving_atom": 74}], "other_imaginary_modes_counted_as_real_per_cm": ["14i"]}, {"from": "an adduct", "to": "intermediate 2", "point": "saddle 4", "what": "Between the two ends of its descents, H29 moves from O18 to O19.", "unstable_mode_per_cm": "341i", "that_mode_mostly_changes": ["O19–H29", "O18–H29"], "free_energy_at_25_C_kJ_per_mol": {"ωB97M-V": 42.1, "PBE0-D3(BJ)": 40.5, "r²SCAN-D4": 32.8, "LC-ωPBE-D3(BJ)": 35.8, "ωB97M-V in C-PCM": 46.2}, "energy_without_thermal_terms_by_ωB97M-V_kJ_per_mol": -30.3, "centre": "Si2", "centre's_charge": 1.81, "centre's_neighbours": [{"atoms": "Si2–O10", "group": "O(Si), which leaves", "length_ang": 1.79, "bond_order": 0.52, "charge": -0.99, "hydrogen_bonds_accepted": 1}, {"atoms": "Si2–O1", "group": "OH₂", "length_ang": 1.926, "bond_order": 0.38, "charge": -0.67, "hydrogen_bonds_accepted": 0, "angle_from_the_leaving_atom": 178}, {"atoms": "Si2–O3", "group": "O(Si)", "length_ang": 1.753, "bond_order": 0.56, "charge": -1.03, "hydrogen_bonds_accepted": 0, "angle_from_the_leaving_atom": 94}, {"atoms": "Si2–O11", "group": "O(Si)", "length_ang": 1.752, "bond_order": 0.57, "charge": -1.02, "hydrogen_bonds_accepted": 0, "angle_from_the_leaving_atom": 94}, {"atoms": "Si2–O16", "group": "O(P)", "length_ang": 1.789, "bond_order": 0.5, "charge": -0.97, "hydrogen_bonds_accepted": 0, "angle_from_the_leaving_atom": 92}, {"atoms": "Si2–O19", "group": "OH", "length_ang": 1.776, "bond_order": 0.53, "charge": -0.79, "hydrogen_bonds_accepted": 1, "angle_from_the_leaving_atom": 93}], "other_changing_bonds": [{"atoms": "O18–H29", "length_ang": 1.16, "bond_order": 0.47}, {"atoms": "O19–H29", "length_ang": 1.261, "bond_order": 0.37}], "other_imaginary_modes_counted_as_real_per_cm": ["18i"]}, {"from": "intermediate 1", "to": "intermediate 2", "point": "saddle 5", "what": "Between the two ends of its descents, Si2–O19 forms, H26 moves from O17 to O1 and H27 moves from O18 to O17.", "unstable_mode_per_cm": "522i", "that_mode_mostly_changes": ["O18–H27", "O17–H27"], "free_energy_at_25_C_kJ_per_mol": {"ωB97M-V": 59.7, "PBE0-D3(BJ)": 55.9, "r²SCAN-D4": 47.5, "LC-ωPBE-D3(BJ)": 54.0, "ωB97M-V in C-PCM": 63.5}, "energy_without_thermal_terms_by_ωB97M-V_kJ_per_mol": -9.2, "centre": "Si2", "centre's_charge": 1.82, "centre's_neighbours": [{"atoms": "Si2–O10", "group": "O(Si), which leaves", "length_ang": 1.79, "bond_order": 0.53, "charge": -0.99, "hydrogen_bonds_accepted": 1}, {"atoms": "Si2–O1", "group": "OH", "length_ang": 1.718, "bond_order": 0.62, "charge": -0.84, "hydrogen_bonds_accepted": 1, "angle_from_the_leaving_atom": 162}, {"atoms": "Si2–O3", "group": "O(Si)", "length_ang": 1.75, "bond_order": 0.57, "charge": -1.02, "hydrogen_bonds_accepted": 0, "angle_from_the_leaving_atom": 91}, {"atoms": "Si2–O11", "group": "O(Si)", "length_ang": 1.71, "bond_order": 0.61, "charge": -1.02, "hydrogen_bonds_accepted": 0, "angle_from_the_leaving_atom": 97}, {"atoms": "Si2–O16", "group": "O(P)", "length_ang": 1.756, "bond_order": 0.54, "charge": -0.96, "hydrogen_bonds_accepted": 0, "angle_from_the_leaving_atom": 89}, {"atoms": "Si2–O19", "group": "OH₂", "length_ang": 2.371, "bond_order": 0.17, "charge": -0.68, "hydrogen_bonds_accepted": 1, "angle_from_the_leaving_atom": 79}], "other_changing_bonds": [{"atoms": "O1–H26", "length_ang": 1.516, "bond_order": 0.19}, {"atoms": "O17–H26", "length_ang": 1.03, "bond_order": 0.65}, {"atoms": "O17–H27", "length_ang": 1.193, "bond_order": 0.43}, {"atoms": "O18–H27", "length_ang": 1.227, "bond_order": 0.4}]}], "net_reaction": {"about": "That bond's reaction with the neutral reagent, between separate molecules in the continuum with no explicit water, each at 1 mol/L but for water, which is pure. Against eight measured equilibria, ωB97M-V's net reactions are 28 kJ/mol (109%) too favourable for the four in which HF replaces a borate's OH, and 6 (47%) off on average for the rest.", "smiles": "O=P(O)(O)O + O[Si]12O[SiH]3O[SiH](O[SiH](O3)O1)O2 >> O=P(O)(O)O[Si]1(O)O[SiH]2O[SiH](O)O[SiH](O2)O1", "free_energy_at_25_C_kJ_per_mol": {"ωB97M-V": -49.3, "PBE0-D3(BJ)": -56.6, "r²SCAN-D4": -57.9, "LC-ωPBE-D3(BJ)": -52.5, "CCSD(T)": -52.6, "ωB97M-V in C-PCM": -51.7}, "energy_without_thermal_terms_by_ωB97M-V_kJ_per_mol": -99.5}, "other_saddles_or_held_points": {"about": "These are the structures' own B3LYP-D4 energies, with no thermal terms, above the reactants' complex. None is on the paths above.", "list": [{"between": ["intermediate 1", "an adduct"], "is_a_saddle": true, "energy_kJ_per_mol": 19.9, "changing_bonds_ang": ["O–H 1.20", "O–H 1.22"]}, {"between": ["the products' complex", "an adduct"], "is_a_saddle": true, "energy_kJ_per_mol": 36.2, "changing_bonds_ang": ["O–H 1.44", "Si–O 2.20", "O–H 1.47", "O–H 1.05", "O–H 1.48", "O–H 1.04", "O–H 1.05"]}, {"between": ["the products' complex", "an adduct"], "is_a_saddle": true, "energy_kJ_per_mol": 42.5, "changing_bonds_ang": ["Si–O 1.91", "O–H 1.24", "O–H 1.17"]}, {"between": ["the products' complex", "intermediate 2"], "is_a_saddle": true, "energy_kJ_per_mol": 51.1, "changing_bonds_ang": ["O–H 1.39", "Si–O 2.06", "Si–O 1.95", "O–H 1.17", "O–H 1.26", "O–H 1.08", "O–H 1.05", "O–H 1.48"]}]}, "starts_in_the_search": 9577, "series": ["SiOH with three bridges to a siloxane cage, in which what changes is the cage", "SiR with three bridges to the cage Si₄O₆, in which what changes is the group R on the centre", "Si(OH)–O at a corner of the cage Si₄O₆, whose other corners bear H with each etchant"], "structures_ang": {"the separate cluster": ["O -0.024 -1.476 2.688", "Si -0.026 -0.721 1.277", "O 0.973 0.590 1.333", "Si 1.116 1.520 -0.035", "O 1.568 0.453 -1.224", "Si 0.613 -0.879 -1.489", "O -0.903 -0.265 -1.765", "Si -1.562 0.739 -0.619", "O -0.441 1.946 -0.420", "O -1.494 -0.132 0.792", "O 0.506 -1.619 -0.007", "H -0.549 -2.275 2.850", "H 2.018 2.651 0.117", "H 1.099 -1.751 -2.548", "H -2.894 1.219 -0.951"], "the reactants' complex": ["O 1.391 -0.084 -1.779", "Si 1.106 -1.193 -0.684", "O 1.478 -0.760 0.879", "Si 1.253 -1.876 2.090", "O 2.115 -3.206 1.602", "Si 1.789 -3.845 0.104", "O 0.156 -4.145 0.123", "Si -0.870 -2.896 0.491", "O -0.338 -2.323 1.953", "O -0.479 -1.700 -0.596", "O 1.970 -2.574 -0.944", "O -1.530 3.781 -0.748", "P -1.270 2.263 -1.046", "O -1.260 1.475 0.318", "O -2.584 1.817 -1.753", "O -0.019 2.042 -1.834", "O 0.491 4.599 0.684", "O -2.479 -0.683 -2.375", "O 0.918 1.965 1.691", "H 0.835 0.768 -1.815", "H 1.616 -1.384 3.410", "H 2.598 -5.007 -0.229", "H -2.278 -3.258 0.473", "H -0.763 4.197 -0.223", "H -0.452 1.644 0.898", "H -2.592 0.827 -2.020", "H 0.820 3.742 1.033", "H 1.220 4.954 0.151", "H -3.298 -1.162 -2.172", "H -1.801 -1.072 -1.783", "H 1.426 1.167 1.445", "H 0.830 1.928 2.657"], "saddle 1": ["O 1.467 -0.587 -2.703", "Si 0.837 -1.213 -1.349", "O 1.351 -0.728 0.165", "Si 0.990 -1.662 1.484", "O 1.666 -3.143 1.179", "Si 1.234 -3.877 -0.252", "O -0.422 -4.009 -0.172", "Si -1.273 -2.596 0.016", "O -0.646 -1.917 1.394", "O -0.773 -1.626 -1.225", "O 1.527 -2.754 -1.410", "O -2.045 0.799 0.269", "P -1.482 1.304 -1.098", "O -2.484 0.710 -2.167", "O -1.740 2.837 -1.241", "O -0.052 0.950 -1.334", "O 0.227 4.131 -0.210", "O -0.805 1.618 2.356", "O 1.534 2.025 1.020", "H 1.181 0.323 -2.883", "H 1.419 -1.068 2.742", "H 1.900 -5.156 -0.460", "H -2.715 -2.784 0.063", "H -1.540 1.086 1.116", "H -2.398 -0.257 -2.269", "H -0.986 3.409 -0.837", "H -0.052 4.736 0.495", "H 0.758 3.430 0.240", "H -0.719 0.971 3.073", "H 0.114 1.789 2.032", "H 1.523 1.178 0.530", "H 2.407 2.083 1.438"], "intermediate 1": ["O 1.474 -0.502 -2.692", "Si 0.684 -0.964 -1.319", "O 1.225 -0.631 0.259", "Si 0.902 -1.658 1.508", "O 1.663 -3.085 1.156", "Si 1.278 -3.738 -0.332", "O -0.364 -4.024 -0.247", "Si -1.295 -2.671 -0.019", "O -0.717 -2.003 1.389", "O -0.884 -1.617 -1.213", "O 1.462 -2.530 -1.397", "O -2.031 0.822 0.346", "P -1.516 1.219 -1.057", "O -2.554 0.627 -2.078", "O -1.609 2.742 -1.293", "O -0.103 0.742 -1.331", "O 0.349 3.995 -0.338", "O -0.810 1.696 2.369", "O 1.555 2.004 1.084", "H 1.256 0.391 -2.995", "H 1.275 -1.109 2.806", "H 2.036 -4.952 -0.614", "H -2.723 -2.958 0.033", "H -1.512 1.157 1.190", "H -2.486 -0.344 -2.161", "H -0.815 3.305 -0.896", "H 0.073 4.663 0.310", "H 0.852 3.314 0.179", "H -0.753 1.057 3.097", "H 0.119 1.844 2.061", "H 1.544 1.101 0.692", "H 2.422 2.108 1.504"], "saddle 2": ["O -0.474 0.388 -1.829", "Si 0.325 -0.578 -0.675", "O 1.786 0.208 -0.620", "Si 3.253 -0.485 -0.908", "O 2.982 -1.553 -2.153", "Si 1.857 -2.755 -1.923", "O 2.332 -3.529 -0.546", "Si 2.472 -2.574 0.821", "O 3.616 -1.428 0.396", "O 1.074 -1.790 0.957", "O 0.455 -1.961 -1.584", "O -0.307 1.299 2.294", "P -1.145 0.011 1.945", "O -0.880 -0.271 0.415", "O -0.458 -1.137 2.726", "O -2.602 0.154 2.192", "O -4.041 1.018 0.075", "O -2.141 2.180 -1.140", "O -0.952 3.453 0.863", "H -0.062 0.460 -2.702", "H 4.290 0.493 -1.213", "H 1.737 -3.649 -3.068", "H 2.919 -3.359 1.970", "H -0.563 2.131 1.799", "H -1.464 1.465 -1.447", "H 0.298 -1.540 2.070", "H -4.391 0.253 -0.408", "H -3.585 0.647 0.875", "H -2.939 1.688 -0.686", "H -1.692 2.715 -0.418", "H -0.167 3.964 0.604", "H -1.533 4.085 1.318"], "the products' complex": ["O -2.242 0.732 -1.794", "Si -1.070 0.695 -0.703", "O -0.440 2.194 -0.518", "Si -0.327 3.125 0.835", "O -1.579 2.619 1.795", "Si -1.590 1.016 2.218", "O -0.161 0.771 2.989", "Si 1.308 1.491 2.743", "O 1.034 2.706 1.652", "O 2.355 0.403 2.139", "O -1.570 0.211 0.783", "O 1.251 -1.492 0.711", "P 1.185 -1.381 -0.771", "O 0.807 -2.697 -1.519", "O 2.519 -0.972 -1.459", "O 0.105 -0.322 -1.222", "O -2.890 -1.514 -2.984", "O -1.705 -3.350 -1.250", "O 3.794 0.878 -0.226", "H -2.501 -0.113 -2.277", "H -0.370 4.547 0.521", "H -2.730 0.638 3.043", "H 1.844 2.058 3.980", "H 1.964 -0.365 1.622", "H -0.153 -2.997 -1.402", "H 3.043 -0.219 -0.989", "H -2.447 -1.601 -3.843", "H -2.500 -2.221 -2.421", "H -2.004 -3.164 -0.344", "H -1.902 -4.290 -1.397", "H 3.391 0.860 0.671", "H 3.581 1.754 -0.584"], "intermediate 2": ["O -1.519 1.867 0.343", "Si -0.186 0.630 -0.319", "O -0.712 1.140 -1.884", "Si -0.992 0.203 -3.181", "O -2.107 -0.931 -2.698", "Si -1.713 -1.774 -1.320", "O -0.274 -2.521 -1.692", "Si 0.972 -1.505 -2.112", "O 0.413 -0.658 -3.422", "O 1.099 -0.446 -0.867", "O -1.373 -0.664 -0.172", "O 0.100 -0.903 3.414", "P 1.083 -0.304 2.354", "O 1.637 -1.531 1.514", "O 2.165 0.464 3.026", "O 0.252 0.543 1.360", "O -2.188 -1.396 2.334", "O 2.996 2.263 1.149", "O 0.948 2.099 -0.377", "H -1.844 1.692 1.244", "H -1.412 0.926 -4.376", "H -2.749 -2.725 -0.929", "H 2.210 -2.225 -2.393", "H -0.824 -1.139 3.043", "H 2.809 1.632 1.891", "H -2.295 1.965 -0.236", "H -1.987 -1.076 1.420", "H -2.880 -0.806 2.671", "H 1.790 2.143 0.214", "H 3.802 1.929 0.724", "H 1.618 -1.305 0.547", "H 1.160 2.413 -1.270"], "saddle 3": ["O -1.320 1.502 0.064", "Si -0.722 0.018 -0.481", "O -1.200 0.458 -2.115", "Si -1.562 -0.567 -3.318", "O -2.662 -1.651 -2.690", "Si -2.227 -2.380 -1.262", "O -0.773 -3.118 -1.598", "Si 0.440 -2.153 -2.196", "O -0.187 -1.477 -3.571", "O 0.611 -0.936 -1.107", "O -1.888 -1.179 -0.207", "O 0.647 -2.300 2.212", "P 1.147 -0.837 1.852", "O 2.356 -0.977 0.845", "O 1.585 -0.203 3.125", "O 0.028 -0.085 1.127", "O 1.435 2.313 3.358", "O -0.316 3.163 1.847", "O 1.490 1.848 -0.839", "H -1.767 1.992 -0.640", "H -2.043 0.057 -4.547", "H -3.233 -3.321 -0.782", "H 1.677 -2.888 -2.434", "H 0.325 -2.833 1.463", "H -0.695 2.493 1.202", "H 1.515 1.285 3.265", "H 2.283 2.700 3.077", "H 0.660 2.669 2.688", "H 2.224 1.367 -0.426", "H -1.068 3.506 2.356", "H 1.985 -0.993 -0.080", "H 1.257 2.528 -0.189"], "saddle 4": ["O -1.300 1.519 0.066", "Si -0.191 0.040 -0.475", "O -0.596 0.429 -2.136", "Si -1.091 -0.587 -3.294", "O -2.431 -1.378 -2.701", "Si -2.215 -2.081 -1.206", "O -0.983 -3.180 -1.445", "Si 0.451 -2.530 -1.975", "O 0.074 -1.776 -3.404", "O 0.846 -1.351 -0.914", "O -1.625 -0.934 -0.226", "O 0.729 -1.531 3.302", "P 1.366 -0.664 2.133", "O 2.215 -1.650 1.241", "O 2.199 0.388 2.780", "O 0.221 -0.138 1.257", "O -0.562 3.207 2.010", "O 1.929 2.539 1.281", "O 1.152 1.199 -0.575", "H -1.011 2.119 0.812", "H -1.351 0.038 -4.588", "H -3.433 -2.726 -0.723", "H 1.491 -3.542 -2.133", "H 0.179 -2.279 3.009", "H 1.090 2.947 1.626", "H -2.199 1.216 0.279", "H -0.791 2.918 2.909", "H -0.927 4.103 1.923", "H 1.572 1.937 0.357", "H 2.145 1.811 1.942", "H 1.817 -1.682 0.312", "H 1.228 1.620 -1.444"], "saddle 5": ["O -1.233 1.598 0.025", "Si -0.595 0.028 -0.258", "O -1.028 0.175 -1.947", "Si -1.580 -1.003 -2.914", "O -2.830 -1.738 -2.095", "Si -2.484 -2.242 -0.547", "O -1.203 -3.290 -0.734", "Si 0.145 -2.662 -1.474", "O -0.380 -2.159 -2.964", "O 0.533 -1.311 -0.633", "O -1.904 -0.948 0.251", "O 0.756 -1.166 3.366", "P 1.345 -0.282 2.184", "O 2.234 -1.223 1.284", "O 2.136 0.812 2.806", "O 0.168 0.186 1.315", "O -0.252 3.471 1.436", "O 2.065 2.867 1.118", "O 1.319 1.238 -0.962", "H -1.719 1.934 -0.741", "H -1.977 -0.567 -4.249", "H -3.628 -2.879 0.097", "H 1.238 -3.626 -1.555", "H 0.213 -1.924 3.085", "H 2.215 2.162 1.814", "H -0.702 2.711 0.906", "H 0.911 3.229 1.326", "H -0.509 3.362 2.367", "H 1.979 0.589 -1.258", "H 1.961 2.343 0.283", "H 1.730 -1.414 0.432", "H 1.076 1.728 -1.765"]}, "run_times": ["search by a learned potential (OrbMol-v2) plus a model of solvation (32 atoms): 886 s on 32 vCPUs (AMD EPYC).", "convergence of saddles, with the descents to their ends, by B3LYP-D4 in C-PCM water, in PySCF, 10 runs (32 atoms): 1,352 to 4,742 s each on 16 vCPUs (AMD EPYC, Intel Xeon).", "relaxation of the lowest candidates by B3LYP-D4 in C-PCM water, in PySCF, 7 runs (23 to 32 atoms): 98 to 982 s each on 16 vCPUs (AMD EPYC, Intel Xeon).", "vibrations by B3LYP-D4 in C-PCM water, in PySCF, 21 runs (23 to 32 atoms): 593 to 1,823 s each on 32 vCPUs (AMD EPYC, Intel Xeon).", "def2-TZVPD single points in PySCF, in four functionals in SMD water, and in ωB97M-V also in C-PCM and a vacuum, 16 runs (32 atoms): 641 to 1,205 s each on 16 vCPUs (AMD EPYC, Intel Xeon).", "search by a learned potential (OrbMol-v2) plus a model of solvation, 4 runs (15 to 23 atoms): 115 to 475 s each on 16 vCPUs (AMD EPYC, Intel Xeon).", "relaxation of the lowest candidates by B3LYP-D4 in C-PCM water, in PySCF (15 atoms): 135 s on 8 vCPUs (AMD EPYC).", "vibrations by B3LYP-D4 in C-PCM water, in PySCF, 3 runs (15 to 17 atoms): 212 to 245 s each on 16 vCPUs (AMD EPYC).", "relaxation of the lowest candidates by B3LYP-D4 in C-PCM water, in PySCF, 3 runs (8 to 17 atoms): 66 to 276 s each on 4 vCPUs (AMD EPYC, Intel Xeon).", "def2-TZVPD single points in PySCF, in four functionals in SMD water, and in ωB97M-V also in C-PCM and a vacuum, 4 runs (8 to 17 atoms): 177 to 479 s each on 4 vCPUs (AMD EPYC, Intel Xeon).", "search by a learned potential (OrbMol-v2) plus a model of solvation (8 atoms): 161 s on 4 vCPUs (AMD EPYC).", "vibrations by B3LYP-D4 in C-PCM water, in PySCF (8 atoms): 79 s on 4 vCPUs (AMD EPYC).", "def2-TZVPD single points in PySCF, in four functionals in SMD water, and in ωB97M-V also in C-PCM and a vacuum (23 atoms): 613 s on 8 vCPUs (AMD EPYC)."]}